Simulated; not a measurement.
{"guest": "Ir", "face": "tetragonal MoSi₂(112)", "about": "Ir in place of Mo, from the face inwards. That bears on whether it gathers at the face of a growing film of MoSi2, or is buried in it. The face was cut from the crystal with a = 3.22, c = 7.87 Å, with Si outermost. Its outer atoms shift off their symmetric places, in patterns that lie within 0.02 eV a cell of one another.", "method": "Plane-wave PAW DFT in VASP 6.6.1, with its usual datasets at 450 eV. rev-vdW-DF2 made the structures, from the proposals of the learned potential PET-MAD. RPBE, BEEF-vdW and r²SCAN+rVV10 are single points on those, with all lengths scaled to each one's own lattice. The face is an ideal one, in a small cell with no other defect, and energies are electronic unless they say otherwise. The slab is Mo20Si48, 10.3 Å thick with its lowest 20 atoms held, in a cell of 0.83 nm² by 24 Å. Its k-mesh is 3×2 shifted for structures and 4×4 shifted for energies, which are extrapolated from a Gaussian smearing of 0.2 eV, and have a dipole correction. The slab's runs have no spin, and each state was tested for a magnet from one start in rev-vdW-DF2. As the clean slab relaxed, an atom moved by 0.34 Å from the ideal cut. Against rev-vdW-DF2's, lengths are +0.5% in RPBE, +0.0% in BEEF-vdW, -0.5% in r²SCAN+rVV10. The guest is counted from solid Ir, and the atom that it replaces from solid Mo, which needn't be in equilibrium with this compound.", "search": "One Mo atom was replaced in each of 3 of its planes. At each site, PET-MAD relaxed 32 starts up to 1.5 Å off the site, and DFT the lowest one or two that stayed within 2.4 Å of it and left the other atoms on theirs. Any structure in which whole planes of the film had slid was set aside, even if lower, since these values are for the unfaulted film. The guest may be lower between the atoms, on top of the face, or where a neighbour has filled the site, none of which is sought here, and nor is any barrier.", "known_errors": ["Our check against measurements, mostly quoted ones, had only lone atoms in pure metals, with no halogen and only two on a lattice site. It added the interstitials' zero-point energies. For the deepest H's energy against the enthalpy of solution in the bulk, in 14 cases (H), rev-vdW-DF2 was off by a mean 0.11 eV (24% of their mean size), and by 21% in the changes between them, which met our mark. The first figure is 42% in RPBE, 52% in BEEF-vdW and 23% in r²SCAN+rVV10. For the face's state against the deepest, beside the enthalpy of segregation, in 15 cases (C, S, Si and H), rev-vdW-DF2 was off by a mean 0.29 eV (23% of their mean size), and by 56% in the changes between them, which missed our mark. The first figure is 25% in RPBE, 25% in BEEF-vdW and 30% in r²SCAN+rVV10. Those on a lattice site were off by 0.70 eV (50%) and 0.75 eV (79%), against measurements that we had marked beforehand as weak.", "In random samples, the differences between a case's states and tops moved by a mean 0.01 eV (1% of their mean size) and at most 0.10 eV, in 174 cases, with two more k-points each way in rev-vdW-DF2. Lone atoms' formation energies then moved by a mean 0.01 eV (1% of their mean size) and at most 0.14 eV, in 171 cases. The Bader charges' grid wasn't tested.", "Our DFT code, a second code with its own datasets, differed on the energies between states and tops by a mean 0.02 eV (1% of their mean size) and at most 0.14 eV, in 122 cases, and in r²SCAN+rVV10 by a mean 0.02 eV (1% of their mean size) and at most 0.15 eV, in 122 cases. It didn't repeat the formation energies.", "On lattice sites, a larger slab moved those differences in rev-vdW-DF2 by a mean 0.11 eV (13% of their mean size) and at most 0.53 eV, in 18 cases, and the formation energies by a mean 0.09 eV (5% of their mean size) and at most 0.59 eV, in 20 cases.", "Between the atoms, a larger slab moved those differences in rev-vdW-DF2 by a mean 0.08 eV (4% of their mean size) and at most 0.37 eV, in 9 cases, and the formation energies by a mean 0.05 eV (4% of their mean size) and at most 0.20 eV, in 9 cases.", "With three times the starts, on the same potential, 1 of 119 states and 1 of 15 tops were new or over 0.05 eV lower."], "sites": [{"site_under_the_outermost_atoms_Å": 1.1, "the_guest_lies": "in the site", "formation_energy_eV": {"rev-vdW-DF2": -0.21, "RPBE": -0.2, "BEEF-vdW": -0.19, "r²SCAN+rVV10": -0.14, "range": "0.07 eV, 38% of their mean size", "signs": "agree"}, "energy_over_that_at_5.0_Å_eV": {"rev-vdW-DF2": -0.66, "RPBE": -0.63, "BEEF-vdW": -0.65, "r²SCAN+rVV10": -0.67, "range": "0.04 eV, 6% of their mean size", "signs": "agree"}, "in_rev-vdW-DF2": {"move_off_the_site_Å": 0.2, "height_over_the_clean_face's_outermost_atoms_Å": -1.34, "nearest_neighbours_Å": {"Si": [2.47, 2.55, 2.57, 2.58, 2.58, 2.63, 2.64, 2.64, 2.75]}, "bader_charge_e": -1.38, "largest_move_of_a_film_atom_Å": 0.32, "it_and_its_neighbours_Å": "Ir 0.00 0.00 -1.34; Si 0.00 -0.02 -3.80; Si 0.00 2.30 -2.43; Si 0.00 -2.32 -2.46; Si -2.29 1.14 -1.61; Si 2.30 1.14 -1.61; Si 2.20 -1.13 -0.44; Si -2.21 -1.13 -0.45; Si -0.03 2.11 0.25; Si -0.01 -2.31 0.15"}}, {"site_under_the_outermost_atoms_Å": 3.1, "the_guest_lies": "in the site", "formation_energy_eV": {"rev-vdW-DF2": 0.23, "RPBE": 0.2, "BEEF-vdW": 0.24, "r²SCAN+rVV10": 0.28, "range": "0.08 eV, 34% of their mean size", "signs": "agree"}, "energy_over_that_at_5.0_Å_eV": {"rev-vdW-DF2": -0.22, "RPBE": -0.23, "BEEF-vdW": -0.22, "r²SCAN+rVV10": -0.25, "range": "0.03 eV, 13% of their mean size", "signs": "agree"}, "in_rev-vdW-DF2": {"move_off_the_site_Å": 0.08, "height_over_the_clean_face's_outermost_atoms_Å": -3.15, "nearest_neighbours_Å": {"Si": [2.57, 2.57, 2.59, 2.62, 2.64, 2.64, 2.69, 2.69, 2.9, 2.95], "Mo": [3.12, 3.12]}, "bader_charge_e": -1.22, "largest_move_of_a_film_atom_Å": 0.24, "it_and_its_neighbours_Å": "Ir 0.00 0.00 -3.15; Si -0.03 -0.01 -0.58; Si 0.00 -2.27 -4.36; Si 0.00 0.00 -5.74; Si 0.00 2.32 -4.36; Si 2.30 1.15 -3.73; Si -2.31 1.15 -3.72; Si 2.31 -1.17 -2.44; Si -2.31 -1.17 -2.44; Si -0.01 -2.32 -1.42; Si -0.01 2.39 -1.43; Mo 2.24 -1.11 -5.01; Mo -2.25 -1.11 -5.01"}}, {"site_under_the_outermost_atoms_Å": 5.0, "the_guest_lies": "in the site", "formation_energy_eV": {"rev-vdW-DF2": 0.45, "RPBE": 0.43, "BEEF-vdW": 0.46, "r²SCAN+rVV10": 0.53, "range": "0.10 eV, 21% of their mean size", "signs": "agree"}, "in_rev-vdW-DF2": {"move_off_the_site_Å": 0.01, "height_over_the_clean_face's_outermost_atoms_Å": -5.03, "nearest_neighbours_Å": {"Si": [2.61, 2.66, 2.66, 2.67, 2.67, 2.68, 2.68, 2.68, 2.69, 2.69], "Mo": [3.15, 3.15, 3.15, 3.16]}, "bader_charge_e": -1.17, "largest_move_of_a_film_atom_Å": 0.21, "it_and_its_neighbours_Å": "Ir 0.00 0.00 -5.03; Si 0.00 0.00 -7.64; Si 0.00 2.29 -3.67; Si -2.32 1.14 -5.69; Si 0.00 -0.03 -2.36; Si 2.32 1.14 -5.69; Si -2.31 -1.14 -4.32; Si 2.32 -1.14 -4.32; Si 0.00 -2.30 -6.40; Si 0.00 -2.32 -3.67; Si 0.00 2.32 -6.39; Mo -2.24 1.10 -3.11; Mo 2.24 1.10 -3.11; Mo -2.24 -1.12 -6.95; Mo 2.25 -1.12 -6.95"}}], "run_times": ["rev-vdW-DF2 single points on a crystal at several volumes in VASP, 3 runs (1 to 3 atoms): 353 to 444 s each on 16 vCPUs (AMD EPYC).", "RPBE single points on a crystal at several volumes in VASP, 3 runs (1 to 3 atoms): 25 to 72 s each on 16 vCPUs (AMD EPYC).", "BEEF-vdW single points on a crystal at several volumes in VASP, 3 runs (1 to 3 atoms): 226 to 454 s each on 16 vCPUs (AMD EPYC, Intel Xeon).", "r²SCAN+rVV10 single points on a crystal at several volumes in VASP, 3 runs (1 to 3 atoms): 80 to 568 s each on 16 vCPUs (AMD EPYC).", "a search with the learned potential PET-MAD, 4 runs (68 atoms): 54 to 81 s each on 16 vCPUs (AMD EPYC).", "rev-vdW-DF2 relaxation of a slab in VASP, with the learned potential PET-MAD choosing the steps, 6 runs (68 atoms): 604 to 1,239 s each on 16 vCPUs (AMD EPYC, Intel Xeon).", "rev-vdW-DF2 single point on a slab in VASP, with Bader's charges by critic2, 4 runs (68 atoms): 613 to 882 s each on 16 vCPUs (AMD EPYC, Intel Xeon).", "RPBE, BEEF-vdW and r²SCAN+rVV10 single points on a slab in VASP, 4 runs (68 atoms): 2,379 to 4,493 s each on 16 vCPUs (AMD EPYC, Intel Xeon).", "rev-vdW-DF2 test for spin in VASP, 4 runs (68 atoms): 789 to 1,213 s each on 16 vCPUs (AMD EPYC)."]}